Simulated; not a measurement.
{"property": "migration barrier of a dopant or an impurity", "host": "LiTaO3", "host_structure": "rhombohedral", "guest": "Ni", "defect": "interstitial Ni", "charge": 2, "unpaired_electrons": 2, "choice_of_charge": "A rough first look in r²SCAN tried the charges +2, +1 and 0. This one was taken as the lowest of those over part of the gap. It needn't be the stable one at a given Fermi level.", "definition": "The highest point of the lowest path that was found on which the guest can travel without end in at least one direction, counted from the defect's lowest form (a form is a relaxed local minimum), at a fixed charge and spin. As for diffusion in equilibrium, the path needn't pass through that form, though a guest that starts there has to get out of it first. The guest may take a host atom's site while that atom stays beside it (within 3.3 Å for the lowest form, unless the path has a lower one, and about 4.7 Å on the way, or 0.3 Å more in the larger cell). It leaves out the energy to form the defect, and any trapping at others.", "method": "Plane-wave PAW DFT in our DFT code, on the host's r²SCAN lattice, with the supercell fixed and all atoms free. Forms were relaxed from many starts and joined by climbing-image elastic bands, in r²SCAN at 420 eV, in 80 sites with one mean-value k-point. The search then went on from its low forms and hops in 250 sites with the Γ point. In all it took 145 relaxations and 99 bands in r²SCAN. r²SCAN's barrier is from single points on the deciding structures, at 520 eV with one mean-value k-point. HSE06's adds to each of those the change from r²SCAN to HSE06 in the 80-site cell, where both relaxed the forms and the bands. HSE06 had no search of its own. The number of unpaired electrons was held, and a path on which it changes could be lower. A charged cell has a uniform background, and no correction, which would nearly cancel in a barrier. There is no zero-point, thermal, spin–orbit or added dispersion term.", "known_errors": "Against measured barriers of interstitials, r²SCAN missed 13 in covalent semiconductors, mostly silicon, by 0.11 eV on average (at worst 0.75 too low); 5 of H, Li and He in TiO₂, SnO₂ and In₂O₃ by 0.42 eV on average (at worst 1.15 too low); and 10 loosely measured ones, most in nitrides, by 0.43 eV on average (at worst 1.15 too low). HSE06 did about as well. None was of a halogen or in HfO₂, ZrO₂ or Al₂O₃, and a measured barrier can include trapping or be along a harder direction. The search can miss a lower form or path. A second one, with other random starts and twice the effort, moved 3 of 97 barriers by over 0.1 eV. VASP, on the same structures, came within 0.02 eV of 18 r²SCAN barriers of closed-shell defects in hosts with a gap, on average, and 0.11 at worst.", "migration_barrier_eV": {"r2SCAN": 1.92, "HSE06": 1.94}, "r2SCAN_barrier_is_for_travel": "within the (0 0 1) plane", "directions": {"about": "These are r²SCAN's as relaxed, and those by extent count from form A. Directions and planes are in the conventional cell, and stand for their equivalents, which together may span more dimensions than one path does. All but the lowest had a lighter search, and so are upper bounds.", "r2SCAN_barriers_by_extent_of_travel_eV": {"within the (0 0 1) plane": 1.93, "in all three dimensions": 2.09}, "if_it_never_rests_on_a_host_site": {"r2SCAN_barrier_eV": 2.26, "from_a_form_whose_r2SCAN_energy_is_eV": 0.26, "which_is": "Ni between the sites. Nearest to the guest are 6 O at 2.04 to 2.06 Å, 1 Li at 2.20 Å and 1 Ta at 2.54 Å."}}, "path": {"about": "Structures and energies here are r²SCAN's as relaxed, before the final single points, and energies count from form A. A letter stands for all of a form's copies by symmetry, and a hop may be taken either way. Up to five of the lowest forms are listed, with those on the path. Other atoms than those named may lie well off their sites.", "forms": {"A": {"r2SCAN_energy_eV": 0.0, "is": "Ni on a site of Li, with a displaced Li atom 3.0 Å from it. Nearest to the guest are 6 O at 2.05 to 2.12 Å."}, "B": {"r2SCAN_energy_eV": 0.25, "is": "Ni 0.4 Å from a site of Li, with a displaced Li atom 2.1 Å from it. Nearest to the guest are 6 O at 2.01 to 2.08 Å and 1 Li at 2.15 Å."}, "C": {"r2SCAN_energy_eV": 0.26, "is": "Ni between the sites. Nearest to the guest are 6 O at 2.04 to 2.06 Å, 1 Li at 2.20 Å and 1 Ta at 2.54 Å."}, "D": {"r2SCAN_energy_eV": 0.46, "is": "Ni between the sites, with a displaced Li atom 3.6 Å from it. Nearest to the guest are 6 O at 2.03 to 2.15 Å."}, "E": {"r2SCAN_energy_eV": 1.73, "is": "Ni between the sites, with a displaced Li atom 2.3 Å from it. Nearest to the guest are 5 O at 1.86 to 2.16 Å and 1 Li at 2.29 Å."}, "F": {"r2SCAN_energy_eV": 1.74, "is": "Ni between the sites. Nearest to the guest are 5 O at 1.84 to 2.19 Å."}}, "hops": [{"hop": 1, "between": ["D", "A"], "largest_moves": "Ni by 1.6 Å", "r2SCAN_energies_along_it_eV": [0.46, 0.63, 0.77, 1.04, 0.98, 0.16, 0.0]}, {"hop": 2, "between": ["C", "D"], "largest_moves": "Li by 2.9 Å", "r2SCAN_energies_along_it_eV": [0.26, 0.47, 0.79, 0.97, 0.84, 0.58, 0.46]}, {"hop": 3, "between": ["C", "F"], "largest_moves": "Li by 1.1 Å and Ni by 1.1 Å", "r2SCAN_energies_along_it_eV": [0.26, 0.37, 0.91, 1.79, 1.74]}, {"hop": 4, "between": ["F", "B"], "largest_moves": "Ni by 1.9 Å", "r2SCAN_energies_along_it_eV": [1.74, 1.93, 1.74, 1.53, 0.62, 0.25], "is_the_highest": true, "its_moments_or_occupations_change_on_the_way": true}], "a_sequence_of_hops_that_repeats": [1, 2, 3, 4, 4, 3, 2, 1], "at_the_highest_saddle": "Nearest to the guest are 2 O at 1.84 to 1.86 Å and 2 O at 2.10 to 2.11 Å."}, "r2SCAN_as_relaxed_by_sites_in_the_supercell_eV": {"80": 1.91, "250": 1.93, "80, for the larger cell's form and saddle": 1.91}, "structures": {"about": "The cells are the host's r²SCAN ones. The atoms are those within 4.5 Å of the guest, in Å from it, as r²SCAN relaxed them. The saddle needn't lie beside the lowest form.", "space_group": "R3c (161)", "conventional_cell_ang": [[5.137, 0.0, 0.0], [-2.568, 4.449, 0.0], [0.0, 0.0, 13.802]], "supercell_ang": [[0.0, 0.0, -13.802], [0.0, 14.829, 4.601], [12.842, 7.414, -4.601]], "lowest_form": ["Ni 0.00 0.00 0.00", "O 0.92 1.63 0.84", "O 0.98 -1.60 0.84", "O -1.89 0.02 0.82", "O -0.89 -1.26 -1.42", "O 1.54 -0.14 -1.42", "O -0.71 1.42 -1.41", "Ta 0.01 -0.01 -2.87", "Li -2.57 1.50 -0.52", "Ta -2.60 -1.51 -0.49", "Ta 0.03 3.02 -0.48", "Ta 2.62 -1.51 -0.50", "O -1.58 2.75 0.83", "O -1.64 -2.73 0.84", "O 3.23 -0.05 0.84", "Ta 0.01 -2.97 1.81", "Ta 2.60 1.47 1.80", "O -0.63 -1.52 3.14", "O 1.67 0.20 3.15", "Ta -2.55 1.50 1.99", "O -0.96 1.34 3.18", "Li 0.01 -2.97 -2.11", "Li 2.59 1.48 -2.11", "O -3.48 -0.08 -1.46", "O 1.65 3.15 -1.46", "O 1.94 -3.00 -1.46", "Li -2.55 -1.51 2.51", "Li 0.04 2.97 2.51", "Li 2.59 -1.48 2.50", "Li -2.57 1.47 -2.57", "O 1.01 1.33 -3.75", "Ta 0.04 -0.03 4.12", "O 0.66 -1.52 -3.77", "O -1.63 0.21 -3.80"], "highest_saddle": ["Ni 0.00 0.00 0.00", "O 0.44 -1.09 -1.42", "O -0.46 1.10 1.43", "O -1.71 0.63 -1.03", "O 1.72 -0.65 1.03", "Li -1.46 -0.77 1.89", "O -0.33 -2.29 1.10", "O 0.37 2.32 -1.04", "Li 1.42 0.77 -2.03", "Ta -1.35 2.37 -0.10", "Ta 1.36 -2.38 -0.19", "Ta 1.35 0.84 2.30", "Ta -1.31 -0.77 -2.53", "O -2.23 -2.04 -1.22", "O 2.29 2.09 1.22", "O 3.20 0.68 -1.13", "O 0.33 -0.53 3.47", "O -0.30 0.57 -3.47", "O -3.25 -0.77 1.19", "O -2.92 2.08 1.13", "O 2.97 -2.06 -1.11", "Li 1.27 -2.21 2.89", "Li -1.28 2.22 2.94", "Li 3.83 -0.71 0.47", "O -0.65 3.72 1.16", "Li 1.30 3.70 0.53", "O 0.62 -3.82 -1.13", "O 2.23 -0.52 -3.46", "O -2.29 0.53 3.43", "O -0.67 -2.28 -3.50", "O 0.64 2.20 3.56", "O 2.19 -3.49 1.19", "Li -1.30 -3.73 -1.82", "Li -3.88 0.76 -1.80", "O -2.29 3.57 -1.15", "Ta -3.82 -2.20 -0.20", "Ta -1.28 -3.69 2.10", "Ta 3.85 2.22 -0.18", "O -1.89 -2.18 3.39", "O 1.90 2.16 -3.42"]}, "warnings_in_any_run_including_those_set_aside": {"cutoff_below_recommended": "The cutoff of 420 eV is below the recommended 500 eV.", "changed_orbitals": "An atom's p, d or f electrons moved to other orbitals or atoms between two SCF runs.", "changed_spin": "The magnetic moment of an atom or the cell changed by 0.3 Bohr magnetons between two SCF runs.", "lost_moment": "An atom or the cell lost its initial magnetic moment.", "neb_electronic_states": "The barrier may be based on energies from two different electronic states.", "neb_end_point": "The last end point is at least 1.469 eV higher than another geometry on the same side of the energy maximum, so the barrier from this end point is underestimated.", "band_order_not_read": "Two electronic states cross at the path's highest point.", "changed_order": "The magnetic order differs from the initial order or from that of an earlier SCF run.", "barrier_in_doubt": "The barrier may be inaccurate."}, "run_times": ["a first look at one charge, with several r²SCAN relaxations side by side, in our DFT code (81 atoms): 291 s on 16 vCPUs (AMD EPYC).", "a stretch of the search, which is many r²SCAN relaxations and elastic bands, in our DFT code, 6 runs (81 to 251 atoms): 755 to 10,357 s each on 16 vCPUs (AMD EPYC).", "r²SCAN single point, in our DFT code, 4 runs (81 atoms): 9 to 22 s each on 16 vCPUs (AMD EPYC).", "r²SCAN single point, at the higher cutoff and on the finer mesh, in our DFT code, 4 runs (251 atoms): 133 to 167 s each on 16 vCPUs (AMD EPYC).", "relaxations in r²SCAN and then in HSE06, in our DFT code (81 atoms): 170 s on 16 vCPUs (AMD EPYC).", "elastic bands in r²SCAN and then in HSE06, with their ends' relaxations, in our DFT code, 3 runs (81 atoms): 791 to 1,272 s each on 16 vCPUs (AMD EPYC).", "HSE06 single point, in our DFT code (81 atoms): 106 s on 16 vCPUs (AMD EPYC)."]}